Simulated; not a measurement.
{"reaction": "[Cu(C₁₀H₁₃N₂O₈)]⁻ ⇌ [Cu(C₁₀H₁₂N₂O₈)]²⁻ + H⁺", "what": "Loss of a proton from Cu(II) with 1 × ethylenediaminetetraacetate, at a net charge of −1", "ligand": {"name": "ethylenediaminetetraacetate", "as_a_neutral_molecule": "C₁₀H₁₆N₂O₈", "SMILES_without_its_movable_protons,_and_with_its_donors_numbered": "[O-:3]C(=[O:7])C[N:1](CC([O-:4])=[O:8])CC[N:2](CC([O-:5])=[O:9])CC([O-:6])=[O:10]"}, "about": "An equilibrium in water at 25 °C and infinite dilution, of the sort that decides what wet etches, cleans and polishes dissolve and keep in solution. A complex here has one central atom, and is given in its lowest form found, with whatever number of bound waters that has. Ions and ligands are crossed to fill series, so many of these species would really precipitate, polymerise or react further, or form too slowly to be seen, and none of that is considered.", "series": ["Loss of a proton from M(II) with 1 × ethylenediaminetetraacetate, at a net charge of −1", "Loss of a proton from Cu(II) with 1 × L, at a net charge of −1", "Loss of a proton from Cu(II) with n × ethylenediaminetetraacetate, at a net charge of +3 − 4n", "Loss of a proton from Cu(II) with 1 × ethylenediaminetetraacetate, at a net charge of q"], "method": {"solvent": "There are two models of the water, both inside a continuum. The fuller one gives each solute 12 explicit outer waters, beyond any that are bound to its centre. The other has no outer waters. The continuum has no hydrogen bonds, and hydrates small or highly charged ions too weakly, so without outer waters a reaction that neutralises charge is often too favourable by many powers of ten.", "structures": "The learned potential OrbMol-v2, with a cheap continuum and corrections from DFT, searched the number of bound waters, the donors, the protons' places, the shape and the conformation. The lowest forms were then relaxed in B3LYP-D4 by PySCF, in C-PCM water with SMD's radii, with def2-SVP on H to F, def2-TZVP on heavier atoms (less the main groups' f functions), and diffuse functions on N, chalcogens and halogens. They were ranked by their free energy in ωB97M-V, the main method, less 8 kJ/mol for each bound water, which is our estimate of its gain from outer waters. The lowest was given outer waters, as were any close second and any likely form with one or two more bound waters, which may last only among outer ones. The lowest of those was then taken, by that method and the potential's vibrations, or by DFT's own where those were in doubt. It's used in every method. The model with no outer waters uses the form from which that cluster was begun, which needn't be its own lowest. Except under its clusters, a species is described below as it is with no outer waters.", "outer_waters": "The learned potential searched about 250 arrangements of the outer waters on that form, and B3LYP-D4 relaxed the whole of the likeliest cluster in which the solute keeps its protons and ligands. Its vibrations are from one-sided differences of DFT's forces, less the potential's estimate of their anharmonic error. A solute X has the chemical potential of X(H₂O)₁₂, less that of (H₂O)₁₂ at a twelfth of the liquid's concentration. One minimum so stands for the liquid's many arrangements. Bound waters may come off as it relaxes, which leaves more than 12 outer ones, and those further ones are subtracted at water's own chemical potential. The solute's conformation isn't searched again among the waters, so it may keep an inner hydrogen bond that they would really open. A free ligand, or an ion with only water's ligands, usually has the mean of two or three independent searches. Any CCSD(T) value with outer waters is ωB97M-V's, plus what CCSD(T) changes in the reaction without them, in which each proton is for this counted as H₃O⁺ less H₂O. There is none if a species has another form among the waters.", "free_energies": "All methods share the terms for nuclear motion: a rigid rotor with B3LYP-D4's unscaled harmonic vibrations, from differences of its forces, with Grimme's free-rotor entropy for modes under about 100 cm⁻¹. Small imaginary wavenumbers, which waters' nearly free turns often give, count as real. The terms include the spin's multiplicity and the symmetry number, which for a complex and its clusters is that of its donors on the nearest ideal polyhedron, halved if it's chiral and its ligand isn't. A linear complex has the whole molecule's, if that is larger. Other forms, conformers and orbital degeneracy aren't counted. Solutes are at 1 mol/L, and water is the pure liquid.", "stand_ins": "So it searched again, with a closed-shell element standing in for the centre, for the forms and outer waters of [Cu(C₁₀H₁₃N₂O₈)]⁻, and for the forms and outer waters of [Cu(C₁₀H₁₂N₂O₈)]²⁻. DFT relaxed both results with the real element, and the second was taken if it was clearly lower or a new form.", "energies": "Final energies are single points by PySCF, in the def2-TZVPD basis with density fitting, in SMD's continuum of water at 25 °C, with SMD18's radii for Br and I and at least 2 Å for each metal. Elements past Kr have def2's scalar-relativistic core potentials, and there is no other relativity, no spin–orbit coupling and no counterpoise correction. The second continuum is C-PCM, with 1.2 times the van der Waals radii (1.32 Å for H, and at least 2.4 Å for metals) and no surface tensions. The values in a vacuum are on the same structures. There most ions with two or more negative charges don't bind their last electrons, which only the basis holds in. Open shells are unrestricted. Several fillings of the centre's open shell were tried where its levels lie close.", "water": "With outer waters, a water molecule's chemical potential is the step from (H₂O)₁₂ to (H₂O)₁₃, by the means of about 16 searches of each. Without them, it's that of one molecule in the continuum, at 55.34 mol/L.", "protons": "With outer waters, the proton's chemical potential is calculated, as the step from (H₂O)₁₂ to H⁺(H₂O)₁₂. Without them it isn't calculated: its hydration free energy is −1112.5 kJ/mol, which Tissandier and colleagues derived from measurements (as given by Kelly, Cramer and Truhlar, J. Phys. Chem. B 111, 408).", "properties": "Charges, spins and Wiberg's bond orders are of ωB97M-V's orbitals in SMD, in intrinsic atomic orbitals that are built on the free atoms' Hartree–Fock orbitals. The frontier levels are that calculation's too, where the lowest empty one is often a diffuse state, and the dipole is about the centre of mass.", "tests": "Of 464 species that were searched again with twice the starts, 13 came out over 14 kJ/mol lower with outer waters, which is 2.5 powers of ten in a constant, and 13 as much higher. The largest fall was 25 kJ/mol. Of 925 searches of outer waters on ions that had several, 1 ended over 25 kJ/mol above their middle one, or the lower of two. Such a stray is left out, but wouldn't be noticed in a complex with a ligand, which nearly always has only one. In 189 reactions with no outer waters, ωB97M-V/def2-QZVPPD was 2.9 kJ/mol from the main method on average (4.2% of their free energies' mean size). In 189 reactions with no outer waters, ωB97M-V by Psi4 was 0.9 kJ/mol from the main method on average (1.3% of their free energies' mean size).", "runs": "The runs below include those on rival forms, whose warnings needn't apply to the forms that are used."}, "results": [{"model": "with 12 outer waters", "equation": "[Cu(C₁₀H₁₃N₂O₈)]⁻ ⇌ [Cu(C₁₀H₁₂N₂O₈)]²⁻ + H⁺", "known_error": "Against 183 pKa values of complexes and oxoacids that were measured, or follow from measured constants, ωB97M-V's values with 12 outer waters were 1.6 powers of ten off on average (26% of their mean size), with a mean error of −0.3. The other methods' average misses were: PBE0-D3(BJ) 2.2, r²SCAN-D4 2.6, CCSD(T) 2.1 (on 81). Between like-charged cases that differ only in the ion or the ligand, the 1548 changes were off by 55% of their measured mean size, and 90% of the 1221 of a power of ten or more had the right sign. Within one oxidation state, the 563 changes were off by 80% of their measured mean size, and 85% of the 362 of a power of ten or more had the right sign. The check of ωB97M-V, whose marks were 2 powers of ten, 50% and 85%, was missed. For the 29 with this case's charges, the mean error was +0.0, with a standard deviation of 1.6. For the 11 with this ion, the mean error was −1.4, with a standard deviation of 2.6. For the 13 with this ligand, the mean error was −0.3, with a standard deviation of 1.9.", "scatter": "Independent searches of one solute's outer waters scatter by about 6 kJ/mol, which here is a standard deviation of about 1.4 in the value.", "pKa": {"ωB97M-V": 5.1, "PBE0-D3(BJ)": 5.4, "r²SCAN-D4": 4.2}, "agreement": "The 3 methods agree in sign, and span 1.2, or 24% of ωB97M-V's value. They share the structures and the model of the water, whose errors aren't in that spread."}, {"model": "with no outer waters", "equation": "[Cu(C₁₀H₁₃N₂O₈)]⁻ ⇌ [Cu(C₁₀H₁₂N₂O₈)]²⁻ + H⁺", "known_error": "Against 184 pKa values of complexes and oxoacids that were measured, or follow from measured constants, ωB97M-V's values with no outer waters were 3.7 powers of ten off on average (61% of their mean size), with a mean error of −1.6. The other methods' average misses were: PBE0-D3(BJ) 3.7, r²SCAN-D4 3.6, LC-ωPBE-D3(BJ) 3.8, CCSD(T) 4.3 (on 98). Between like-charged cases that differ only in the ion or the ligand, the 1583 changes were off by 91% of their measured mean size, and 87% of the 1256 of a power of ten or more had the right sign. Within one oxidation state, the 564 changes were off by 118% of their measured mean size, and 85% of the 363 of a power of ten or more had the right sign. The check of ωB97M-V, whose marks were 2 powers of ten, 50% and 85%, was missed. For the 29 with this case's charges, the mean error was +2.8, with a standard deviation of 2.9. For the 11 with this ion, the mean error was −0.8, with a standard deviation of 3.1. For the 13 with this ligand, the mean error was +0.3, with a standard deviation of 4.3.", "pKa": {"ωB97M-V": 2.6, "PBE0-D3(BJ)": 5.2, "r²SCAN-D4": 4.2, "LC-ωPBE-D3(BJ)": 6.2}, "agreement": "The 4 methods agree in sign, and span 3.6, or 138% of ωB97M-V's value. They share the structures and the model of the water, whose errors aren't in that spread.", "in_another_continuum": {"ωB97M-V in C-PCM": 3.3}}], "free_energy's_parts_kJ_per_mol": {"ωB97M-V energy in a vacuum": 1560.1, "ωB97M-V SMD solvation": -379.0, "the protons' cited hydration": -1112.5, "B3LYP-D4 nuclear motion, with spin and symmetry": -53.7, "total with no outer waters": 14.9, "ωB97M-V change to the model with outer waters": 14.3, "total with 12 outer waters": 29.2}, "species": [{"species": "[Cu(C₁₀H₁₃N₂O₈)]⁻", "spin": "doublet", "spins_tried": ["doublet"], "ωB97M-V_⟨S²⟩": 0.752, "coordination_number": 6, "shape": "distorted octahedral", "opposite_each_other": ["amine N of C₁₀H₁₃N₂O₈ and carboxyl O of C₁₀H₁₃N₂O₈", "amine N of C₁₀H₁₃N₂O₈ and carboxyl O of C₁₀H₁₃N₂O₈", "carboxyl O of C₁₀H₁₃N₂O₈ and carboxyl O of C₁₀H₁₃N₂O₈"], "bonds_to_the_centre": [{"donor": "carboxyl O of C₁₀H₁₃N₂O₈", "B3LYP-D4_lengths_Å": [1.991, 2.015, 2.261, 2.497], "ωB97M-V_bond_orders": [0.2, 0.19, 0.08, 0.04]}, {"donor": "amine N of C₁₀H₁₃N₂O₈", "B3LYP-D4_lengths_Å": [2.044, 2.088], "ωB97M-V_bond_orders": [0.22, 0.18]}], "ωB97M-V_charges_e": {"Cu": 1.34, "C₁₀H₁₃N₂O₈": -2.34}, "ωB97M-V_spin_on_the_centre": 0.71, "the_ligands'_movable_protons_are_on": {"carboxyl O": 1}, "most_positive_proton": {"on": "O", "ωB97M-V_charge_e": 0.436, "B3LYP-D4_bond_length_Å": 0.977}, "ωB97M-V_levels_eV": {"highest filled": -9.194, "lowest empty": -0.146}, "ωB97M-V_dipole_D": 25.32, "ωB97M-V_SMD_solvation_energy_kJ_per_mol": -388.1, "B3LYP-D4_zero_point_energy_kJ_per_mol": 656.4, "symmetry_number": 1.0, "searched": {"relaxations by the learned potential": 576, "constitutions ranked by DFT": 56, "forms that DFT began to relax": 18}, "other_forms": [{"form": "[Cu(C₁₀H₁₃N₂O₈)(H₂O)]⁻", "spin": "doublet", "shape": "octahedral", "donors": {"carboxyl O of C₁₀H₁₃N₂O₈": 3, "amine N of C₁₀H₁₃N₂O₈": 2, "H₂O": 1}, "the_ligands'_movable_protons_are_on": {"carboxyl O": 1}, "free_energy_above_it_with_no_outer_waters_kJ_per_mol": {"ωB97M-V": 10.8, "PBE0-D3(BJ)": 10.2, "r²SCAN-D4": 10.8, "LC-ωPBE-D3(BJ)": 18.2}}, {"form": "[Cu(C₁₀H₁₃N₂O₈)(H₂O)]⁻", "spin": "doublet", "shape": "square pyramidal", "donors": {"carboxyl O of C₁₀H₁₃N₂O₈": 2, "amine N of C₁₀H₁₃N₂O₈": 2, "H₂O": 1}, "the_ligands'_movable_protons_are_on": {"carboxyl O": 1}, "free_energy_above_it_with_no_outer_waters_kJ_per_mol": {"ωB97M-V": 15.2, "PBE0-D3(BJ)": 12.6, "r²SCAN-D4": 9.3, "LC-ωPBE-D3(BJ)": 17.6}}], "B3LYP-D4_harmonic_wavenumbers_cm⁻¹": "36 46 49 67 76 97 118 126 132 155 166 174 188 205 232 263 276 303 331 363 373 383 393 418 452 464 500 523 528 550 569 604 619 626 652 684 720 730 737 845 881 908 926 927 929 972 983 983 992 1008 1028 1061 1109 1125 1130 1176 1190 1233 1260 1277 1288 1308 1318 1325 1332 1342 1350 1375 1380 1385 1401 1408 1414 1432 1439 1449 1452 1470 1476 1604 1627 1639 1766 3060 3065 3065 3066 3071 3073 3118 3123 3130 3136 3138 3148 3691", "B3LYP-D4_atoms_Å": "Cu 0.000 0.000 0.000; O 0.901 1.134 -1.402; C 0.060 1.668 -2.213; O 0.357 2.514 -3.071; C -1.411 1.251 -2.059; N -1.514 -0.052 -1.371; C -1.273 -1.171 -2.314; C -0.432 -2.333 -1.765; O 0.352 -2.083 -0.805; O -0.542 -3.436 -2.350; C -2.752 -0.243 -0.564; C -2.482 -1.162 0.623; N -1.369 -0.618 1.450; C -1.811 0.460 2.353; C -1.610 1.862 1.824; O -0.858 2.158 0.915; O -2.318 2.753 2.508; C -0.566 -1.620 2.182; C 0.884 -1.136 2.341; O 1.304 -0.278 1.478; O 1.583 -1.608 3.250; H -1.897 2.023 -1.446; H -1.907 1.236 -3.041; H -0.706 -0.789 -3.175; H -2.232 -1.549 -2.700; H -3.556 -0.665 -1.187; H -3.089 0.743 -0.218; H -2.191 -2.162 0.281; H -3.397 -1.271 1.227; H -2.866 0.328 2.638; H -1.229 0.425 3.287; H -0.998 -1.859 3.165; H -0.529 -2.545 1.591; H -2.118 3.655 2.190", "forms_compared_with_outer_waters": {"about": "Each is from its own search, and as DFT left it. Their free energies are by ωB97M-V and the learned potential's vibrations, and are unsure by about 10 kJ/mol. ", "forms": [{"form": "[Cu(C₁₀H₁₃N₂O₈)]⁻", "spin": "doublet", "shape": "octahedral", "donors": {"carboxyl O of C₁₀H₁₃N₂O₈": 4, "amine N of C₁₀H₁₃N₂O₈": 2}, "the_ligands'_movable_protons_are_on": {"carboxyl O": 1}, "free_energy_kJ_per_mol": 0}, {"form": "[Cu(C₁₀H₁₃N₂O₈)(H₂O)]⁻", "spin": "doublet", "shape": "octahedral", "donors": {"carboxyl O of C₁₀H₁₃N₂O₈": 3, "amine N of C₁₀H₁₃N₂O₈": 2, "H₂O": 1}, "the_ligands'_movable_protons_are_on": {"carboxyl O": 1}, "free_energy_kJ_per_mol": 13}]}, "its_clusters_with_outer_waters": [{"hydrogen_bonds_given_to_the_outer_waters": 1, "hydrogen_bonds_taken_from_them": 7, "ωB97M-V_charge_on_them_e": -0.39, "B3LYP-D4_bonds_to_the_centre_Å": {"carboxyl O of C₁₀H₁₃N₂O₈": [1.995, 2.006, 2.273, 2.403], "amine N of C₁₀H₁₃N₂O₈": [2.051, 2.072]}, "ωB97M-V_chemical_potential_less_that_with_no_outer_waters_kJ_per_mol": -32.6}], "the_first_cluster's_B3LYP-D4_atoms_Å": "Cu 0.000 0.000 0.000; O 1.337 0.445 -1.428; C 0.826 1.149 -2.371; O 1.492 1.654 -3.293; C -0.686 1.401 -2.302; N -1.345 0.344 -1.510; C -1.541 -0.882 -2.321; C -1.165 -2.196 -1.638; O -0.462 -2.144 -0.595; O -1.552 -3.255 -2.200; C -2.584 0.760 -0.794; C -2.761 -0.059 0.482; N -1.563 0.089 1.356; C -1.576 1.352 2.122; C -0.811 2.493 1.481; O 0.042 2.322 0.618; O -1.122 3.662 1.982; C -1.264 -1.061 2.234; C 0.249 -1.176 2.457; O 1.016 -0.632 1.597; O 0.668 -1.822 3.444; H -0.821 2.369 -1.801; H -1.108 1.482 -3.315; H -0.904 -0.826 -3.216; H -2.581 -0.939 -2.676; H -3.465 0.634 -1.442; H -2.501 1.829 -0.559; H -2.878 -1.123 0.245; H -3.670 0.267 1.012; H -2.608 1.673 2.329; H -1.092 1.196 3.099; H -1.789 -0.995 3.198; H -1.582 -1.988 1.739; H -0.554 4.417 1.568; O -1.731 -4.881 2.602; H -1.506 -4.378 3.415; H -1.005 -4.677 1.970; O -1.013 -3.396 4.900; H -1.755 -2.858 5.215; H -0.424 -2.762 4.420; O 3.118 -1.768 -1.591; H 2.509 -1.008 -1.507; H 2.993 -2.311 -0.778; O -0.581 -5.721 -1.539; H 0.106 -5.928 -2.190; H -0.922 -4.827 -1.802; O 0.288 -4.348 0.729; H 0.111 -5.021 0.035; H -0.020 -3.514 0.284; O 3.308 -2.526 3.194; H 2.379 -2.214 3.332; H 3.846 -1.721 3.216; O 0.280 5.568 0.988; H -0.242 6.378 0.879; H 0.583 5.318 0.070; O -3.200 -3.321 -4.386; H -2.618 -3.264 -3.588; H -4.082 -3.504 -4.032; O 0.335 3.310 -5.106; H 0.744 2.655 -4.484; H -0.240 2.788 -5.685; O 2.937 -3.499 0.587; H 3.122 -3.133 1.481; H 2.021 -3.857 0.652; O 1.129 4.837 -1.461; H 0.366 4.823 -2.094; H 1.429 3.916 -1.413; O -0.933 4.861 -3.256; H -1.686 4.358 -2.912; H -0.555 4.293 -3.976"}, {"species": "[Cu(C₁₀H₁₂N₂O₈)]²⁻", "spin": "doublet", "spins_tried": ["doublet"], "ωB97M-V_⟨S²⟩": 0.752, "coordination_number": 6, "shape": "distorted octahedral", "opposite_each_other": ["amine N of C₁₀H₁₂N₂O₈ and carboxyl O of C₁₀H₁₂N₂O₈", "amine N of C₁₀H₁₂N₂O₈ and carboxyl O of C₁₀H₁₂N₂O₈", "carboxyl O of C₁₀H₁₂N₂O₈ and carboxyl O of C₁₀H₁₂N₂O₈"], "bonds_to_the_centre": [{"donor": "carboxyl O of C₁₀H₁₂N₂O₈", "B3LYP-D4_lengths_Å": [1.963, 1.963, 2.15, 2.156], "ωB97M-V_bond_orders": [0.22, 0.22, 0.14, 0.14]}, {"donor": "amine N of C₁₀H₁₂N₂O₈", "B3LYP-D4_lengths_Å": [2.27, 2.273], "ωB97M-V_bond_orders": [0.08, 0.08]}], "ωB97M-V_charges_e": {"Cu": 1.39, "C₁₀H₁₂N₂O₈": -3.39}, "ωB97M-V_spin_on_the_centre": 0.76, "ωB97M-V_levels_eV": {"highest filled": -8.419, "lowest empty": 0.148}, "ωB97M-V_dipole_D": 19.84, "ωB97M-V_SMD_solvation_energy_kJ_per_mol": -767.1, "B3LYP-D4_zero_point_energy_kJ_per_mol": 621.0, "symmetry_number": 1.0, "searched": {"relaxations by the learned potential": 2016, "constitutions ranked by DFT": 123, "forms that DFT began to relax": 26}, "other_forms": [{"form": "[Cu(C₁₀H₁₂N₂O₈)(H₂O)]²⁻", "spin": "doublet", "shape": "octahedral", "donors": {"amine N of C₁₀H₁₂N₂O₈": 2, "carboxyl O of C₁₀H₁₂N₂O₈": 3, "H₂O": 1}, "free_energy_above_it_with_no_outer_waters_kJ_per_mol": {"ωB97M-V": 14.4, "PBE0-D3(BJ)": 11.0, "r²SCAN-D4": 10.7, "LC-ωPBE-D3(BJ)": 14.7}}, {"form": "[Cu(C₁₀H₁₂N₂O₈)(H₂O)]²⁻", "spin": "doublet", "shape": "square pyramidal", "donors": {"amine N of C₁₀H₁₂N₂O₈": 2, "carboxyl O of C₁₀H₁₂N₂O₈": 2, "H₂O": 1}, "free_energy_above_it_with_no_outer_waters_kJ_per_mol": {"ωB97M-V": 30.1, "PBE0-D3(BJ)": 22.6, "r²SCAN-D4": 18.4, "LC-ωPBE-D3(BJ)": 25.2}}], "B3LYP-D4_harmonic_wavenumbers_cm⁻¹": "32 36 41 51 70 91 104 128 157 158 177 188 201 224 233 253 273 297 327 345 359 385 390 416 455 459 494 504 539 549 577 592 622 664 715 720 731 737 853 874 923 925 928 932 975 980 983 986 1014 1019 1080 1150 1152 1153 1210 1235 1269 1294 1297 1308 1331 1333 1337 1351 1355 1379 1395 1398 1400 1406 1409 1430 1435 1444 1448 1466 1475 1591 1593 1611 1624 3007 3016 3026 3028 3044 3044 3098 3099 3100 3102 3104 3115", "B3LYP-D4_atoms_Å": "Cu 0.000 0.000 0.000; O 1.415 -0.650 -1.482; C 2.427 -1.265 -1.019; O 3.276 -1.863 -1.718; C 2.605 -1.318 0.510; N 1.915 -0.236 1.202; C 2.589 1.059 1.074; C 1.761 2.165 0.415; O 0.631 1.856 -0.104; O 2.231 3.318 0.394; C 1.464 -0.537 2.567; C 0.260 0.316 2.976; N -0.890 0.111 2.086; C -1.821 1.229 1.990; C -2.544 1.295 0.631; O -1.995 0.729 -0.366; O -3.618 1.937 0.582; C -1.555 -1.183 2.268; C -1.258 -2.227 1.189; O -0.614 -1.859 0.145; O -1.674 -3.387 1.363; H 2.178 -2.279 0.834; H 3.685 -1.345 0.738; H 3.498 0.952 0.460; H 2.925 1.431 2.056; H 2.274 -0.371 3.302; H 1.202 -1.603 2.613; H 0.529 1.381 2.947; H 0.002 0.076 4.024; H -1.259 2.171 2.083; H -2.580 1.219 2.792; H -1.301 -1.626 3.246; H -2.648 -1.048 2.267", "forms_compared_with_outer_waters": {"about": "Each is from its own search, and as DFT left it. Their free energies are by ωB97M-V and the learned potential's vibrations, and are unsure by about 10 kJ/mol. ", "forms": [{"form": "[Cu(C₁₀H₁₂N₂O₈)]²⁻", "spin": "doublet", "shape": "octahedral", "donors": {"carboxyl O of C₁₀H₁₂N₂O₈": 4, "amine N of C₁₀H₁₂N₂O₈": 2}, "free_energy_kJ_per_mol": 0}, {"form": "[Cu(C₁₀H₁₂N₂O₈)(H₂O)]²⁻", "spin": "doublet", "shape": "octahedral", "donors": {"amine N of C₁₀H₁₂N₂O₈": 2, "carboxyl O of C₁₀H₁₂N₂O₈": 3, "H₂O": 1}, "free_energy_kJ_per_mol": 13}]}, "its_clusters_with_outer_waters": [{"hydrogen_bonds_given_to_the_outer_waters": 0, "hydrogen_bonds_taken_from_them": 10, "ωB97M-V_charge_on_them_e": -0.61, "B3LYP-D4_bonds_to_the_centre_Å": {"carboxyl O of C₁₀H₁₂N₂O₈": [1.97, 1.972, 2.058, 2.308], "amine N of C₁₀H₁₂N₂O₈": [2.157, 2.301]}, "ωB97M-V_chemical_potential_less_that_with_no_outer_waters_kJ_per_mol": -25.3}], "the_first_cluster's_B3LYP-D4_atoms_Å": "Cu 0.000 0.000 0.000; O 0.919 -0.578 -1.748; C 2.129 -0.923 -1.632; O 2.785 -1.451 -2.576; C 2.843 -0.756 -0.285; N 2.217 0.241 0.566; C 2.538 1.623 0.216; C 1.335 2.485 -0.184; O 0.212 1.919 -0.395; O 1.509 3.716 -0.310; C 2.173 -0.034 2.004; C 1.003 0.687 2.677; N -0.317 0.319 2.109; C -1.316 1.390 2.214; C -2.348 1.368 1.081; O -2.250 0.476 0.193; O -3.221 2.280 1.098; C -0.814 -0.973 2.612; C -0.515 -2.153 1.698; O -0.238 -1.899 0.475; O -0.587 -3.306 2.168; H 2.788 -1.742 0.202; H 3.910 -0.552 -0.480; H 3.224 1.645 -0.646; H 3.062 2.136 1.040; H 3.102 0.288 2.512; H 2.089 -1.121 2.145; H 1.126 1.772 2.560; H 1.025 0.475 3.759; H -0.807 2.361 2.156; H -1.849 1.361 3.180; H -0.422 -1.188 3.619; H -1.911 -0.939 2.696; O -3.083 3.777 -1.319; H -3.259 3.258 -0.505; H -2.263 4.277 -1.096; O -2.588 1.254 -2.470; H -2.504 0.870 -1.570; H -2.727 2.205 -2.265; O 5.125 -0.087 -3.340; H 5.850 -0.522 -2.867; H 4.323 -0.570 -3.049; O 2.111 -4.397 2.375; H 2.404 -4.438 1.431; H 1.223 -3.995 2.336; O 2.753 -4.741 -0.266; H 1.901 -4.471 -0.687; H 3.449 -4.253 -0.761; O -1.040 -5.515 0.548; H -0.627 -5.199 -0.281; H -0.934 -4.733 1.140; O 1.017 -3.083 -3.882; H 1.704 -2.459 -3.541; H 1.511 -3.779 -4.340; O -0.863 5.172 -0.340; H -1.256 5.052 0.554; H -0.035 4.635 -0.340; O 0.873 -6.965 2.021; H 0.167 -6.575 1.457; H 1.405 -6.178 2.263; O -2.342 4.725 2.002; H -2.687 3.828 1.770; H -1.855 4.598 2.830; O 0.339 -3.952 -1.324; H 0.131 -3.162 -0.775; H 0.501 -3.634 -2.242; O 4.647 -3.321 -1.753; H 4.034 -2.629 -2.096; H 4.916 -3.826 -2.534"}], "run_times": ["a search by a learned potential (OrbMol-v2, with a cheap continuum), with single points and forces by B3LYP-D4 in C-PCM water in PySCF, 3 runs (42 to 46 atoms): 3,312 to 4,174 s each on 16 vCPUs (AMD EPYC).", "relaxation of the likeliest forms by B3LYP-D4 in C-PCM water, in PySCF, 4 runs (39 to 40 atoms): 766 to 3,604 s each on 32 vCPUs (AMD EPYC).", "a search by a learned potential (OrbMol-v2, with a cheap continuum and a closed-shell stand-in for the centre), with single points and forces by B3LYP-D4 in C-PCM water in PySCF, 3 runs (42 to 46 atoms): 4,203 to 4,869 s each on 16 vCPUs (AMD EPYC).", "a search by a learned potential (OrbMol-v2, with a cheap continuum), with single points by B3LYP-D4 in C-PCM water in PySCF (3 atoms): 18 s on 8 vCPUs (AMD EPYC).", "relaxation of the likeliest forms by B3LYP-D4 in C-PCM water, in PySCF (3 atoms): 17 s on 4 vCPUs (AMD EPYC).", "vibrations by B3LYP-D4 in C-PCM water, in PySCF (3 atoms): 5 s on 4 vCPUs (AMD EPYC).", "def2-TZVPD single points in PySCF, in four functionals in SMD water, and in ωB97M-V also in C-PCM and a vacuum (3 atoms): 11 s on 4 vCPUs (AMD EPYC).", "def2-TZVPD single points in PySCF, in four functionals in SMD water, and in ωB97M-V also in C-PCM and a vacuum, 12 runs (33 to 39 atoms): 1,271 to 2,984 s each on 16 vCPUs (AMD EPYC, Intel Xeon).", "vibrations by B3LYP-D4 in C-PCM water, in PySCF, 12 runs (33 to 37 atoms): 1,057 to 2,046 s each on 32 vCPUs (AMD EPYC, Intel Xeon).", "a search for forms with more bound waters by a learned potential (OrbMol-v2, with a cheap continuum), with single points by B3LYP-D4 in C-PCM water in PySCF, 2 runs (36 to 37 atoms): 166 to 199 s each on 16 vCPUs (AMD EPYC, Intel Xeon).", "a search of outer waters by a learned potential (OrbMol-v2, with a cheap continuum), 5 runs (69 to 73 atoms): 1,073 to 2,396 s each on 32 vCPUs (AMD EPYC, Intel Xeon).", "relaxation with outer waters by B3LYP-D4 in C-PCM water, in PySCF, 10 runs (69 to 73 atoms): 2,816 to 5,961 s each on 32 vCPUs (AMD EPYC, Intel Xeon).", "a search of outer waters by a learned potential (OrbMol-v2, with a cheap continuum), with a closed-shell stand-in for the centre, 5 runs (69 to 73 atoms): 1,405 to 2,324 s each on 32 vCPUs (AMD EPYC, Intel Xeon).", "def2-TZVPD single points in PySCF, in three functionals in SMD water, 5 runs (69 to 73 atoms): 2,135 to 2,619 s each on 60 vCPUs (AMD EPYC, Intel Xeon).", "vibrations with outer waters by B3LYP-D4 in C-PCM water, in PySCF, 17 runs (69 to 70 atoms): 2,739 to 7,273 s each on 32 vCPUs (AMD EPYC, Intel Xeon).", "a search by a learned potential (OrbMol-v2, with a cheap continuum), with single points by B3LYP-D4 in C-PCM water in PySCF (42 atoms): 1,837 s on 16 vCPUs (AMD EPYC).", "relaxation of the likeliest forms by B3LYP-D4 in C-PCM water, in PySCF, 3 runs (36 atoms): 569 to 2,997 s each on 16 vCPUs (AMD EPYC, Intel Xeon).", "a search by a learned potential (OrbMol-v2, with a cheap continuum and a closed-shell stand-in for the centre), with single points by B3LYP-D4 in C-PCM water in PySCF (42 atoms): 2,779 s on 16 vCPUs (AMD EPYC)."]}